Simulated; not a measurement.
{"formula": "SrMg3Zn3", "space_group": "P6_3/m", "property": "Bader charges", "method": {"name": "r²SCAN, with Bader's analysis of the density", "program": "our DFT code", "known_error": "In our tests on over 100 crystals, our DFT code's and VASP's mean charges of an element differed by 0.01 e in the median, and by about 0.3 e at most, in perchlorates, where our DFT code's match a calculation with all the electrons."}, "notes": ["A Bader charge is not an oxidation state: in a salt it's usually smaller, and in an alloy it also counts how the atoms share the space.", "Our own script averages the atoms' charges, and gives any maximum of the density on a bond between two like atoms of a non-metal or metalloid to those atoms.", "Electrons between the atoms, as in an electride, count as an atom's unless the density has a maximum there."], "structure": {"cell": {"a": 8.761, "c": 4.652}, "sites": [["Sr", "2c", "1/3", "2/3", 0.25], ["Mg", "6h", 0.2606, 0.0334, 0.25], ["Zn", "6h", 0.4589, 0.4008, 0.25]], "relaxed_in": "r²SCAN", "starting_structure": "a calculated one from the Alexandria database"}, "values": {"mean_charges_e": {"Sr": 1.26, "Mg": 1.16, "Zn": -1.58}, "mean_basin_volumes_Å3": {"Sr": 18.9, "Mg": 12.1, "Zn": 33.1}}, "ground_state": {"method": "r²SCAN", "program": "our DFT code", "energy_above_hull_meV_per_atom": 98, "magnetic_order": "none"}, "run_times": {"this_property": ["Our DFT code, r²SCAN single point with Bader charges (14 atoms, 396 k-points): 20 s on 16 vCPUs (Intel Xeon)."]}}